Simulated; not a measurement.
{"material": "amorphous SiO₂/largely crystalline HfO₂ with an oxide layer of 50% Ce and 50% Te", "family": "dipole layers between amorphous silica and largely crystalline hafnia", "design": {"dopant": "Ce", "codopant": "Te", "share": 50}, "added_cations_1e14_per_cm2": {"Ce": 3.63, "Te": 3.63}, "method": "Learned potentials made this structure. NEP89 quenched the two films, and PET-MAD relaxed them, and then, with every mass set to 25 u, melted the middle of the stack at 5000 K, held it at 3200 K for 4.5 ps, cooled it to 1400 K in 9 ps and then to 100 K, and relaxed it. r²SCAN at 500 eV (PAW, Γ point, dipole correction) then relaxed it for up to 12 steps, towards 0.12 eV/Å. Atoms tagged 0 stayed where the potentials put them, and those tagged 2 moved as one body. The undoped stacks' and crystalline oxides' values were calculated beforehand in the DFT code, with the same PAW files. A threshold shift is the vacuum step of a blank, which is the same stack with a layer of HfO₂, less this stack's.", "check_against_measurements": "This method missed its check: for six elements, differences between mean shifts were 0.32 V off, where 0.25 was allowed and predicting no change gives 0.44. That supports a large change's direction, and not its size. The other quantities are unchecked. No measured shift was compared for Ce. No measured shift was compared for Te.", "limits": "There is no silicon channel, gate metal or fixed charge, and the layer was put at the interface by hand. The potentials have no explicit long-range electrostatics. PET-MAD's energies favour large dipoles more than r²SCAN's do, so it probably exaggerates differences between layers. The slab's free faces can set its gap. The melt's height is fixed by an assumed volume for each oxide, which the added thickness mostly repeats.", "note": "This is one small glass. Its step scatters from glass to glass by 0.6 to 1.2 V, depending on the layer, so only the mean of many is a prediction. A state's shares are as the DFT code divides it among the atoms, and another division would give other shares.", "zero_of_the_shifts": "The blank only adds HfO₂ to HfO₂, which should shift nothing, yet its vacuum step lies 0.26 ± 0.05 V from that of the stack with no layer, for an unknown cause. So the zero of these shifts is unsure by about that much, and those from the blank were mostly more negative than the measured ones.", "threshold_shift_of_all_cells_V": {"mean": -0.607, "standard_error": 0.07, "cells": 121, "mean_from_the_stack_with_no_layer": -0.352}, "r2SCAN": {"vacuum_step_hafnia_less_silica_eV": -0.136, "slab_gap_eV": 0.576, "highest_filled_state_shares": {"Si": 0.01, "O": 0.73, "Hf": 0.05, "Te": 0.2, "Ce": 0.01}, "lowest_empty_state_shares": {"Si": 0.0, "O": 0.04, "Hf": 0.0, "Te": 0.0, "Ce": 0.96}, "threshold_shift_V": -1.237, "largest_force_left_eV_per_angstrom": 0.112, "dopants": {"Ce": {"effective_coordination_number": 4.5, "oxygen_bond_angstrom": 2.178, "share_of_its_oxygens_on_Si": 0.35, "share_of_its_oxygens_on_Hf": 0.41}, "Te": {"effective_coordination_number": 3.69, "oxygen_bond_angstrom": 1.964, "share_of_its_oxygens_on_Si": 0.25, "share_of_its_oxygens_on_Hf": 0.5}}, "Si_O_Si_bridges": 41, "oxygens_on_one_Si": 14, "O_O_bonds": 0}, "structure_from_the_learned_potentials": {"cell_angstrom": [10.5, 10.5, 30.0], "elements": "Si Si Si O Si O Si O O O O Si Si Si Si O O Si O Si Si O O Si O Si O O Si O O Si O Si O Si Si O Si Si Si O O O O O O O O Si O O O O Si O O O O O O O O O O O O O O O O O O Hf Hf O O O O O O O O O Hf O O O O O O O O Hf O O O Hf O Hf O O Hf O Hf Hf Hf O O O Hf O O Hf Hf O O Hf O O Hf Hf O O O Hf Hf O O Hf Hf O Hf O O O O Hf Hf O O Hf O O Te O Ce O O O Ce Ce Te O O O O O O O O O Te O Ce Te O O", "tags": "101111000111011101011101101001101000010001110000010101001001000001010111211112112111222122212111221211221122222222112222112121111211212112121221111111111111111111111111", "positions_angstrom": [[10.494, 8.473, 15.87], [4.583, 10.281, 6.326], [4.233, 7.214, 10.604], [8.562, 1.268, 15.713], [0.819, 10.255, 13.35], [8.377, 4.018, 10.274], [7.96, 3.932, 8.712], [3.571, 0.845, 5.568], [2.392, 4.998, 7.83], [4.685, 8.959, 13.533], [5.601, 7.074, 9.762], [8.323, 7.628, 11.784], [2.43, 1.911, 6.085], [2.322, 9.692, 10.603], [4.86, 2.957, 10.722], [2.837, 0.594, 9.946], [4.439, 0.126, 7.929], [2.745, 3.809, 17.131], [9.932, 1.533, 7.584], [7.441, 4.708, 11.423], [8.674, 0.125, 11.474], [4.427, 6.506, 12.068], [4.771, 2.489, 9.107], [1.836, 1.387, 15.766], [9.811, 4.058, 14.732], [3.667, 1.329, 8.731], [3.101, 6.311, 9.924], [2.744, 3.464, 5.657], [8.448, 7.494, 6.883], [8.551, 7.314, 13.328], [3.664, 8.734, 10.665], [3.612, 7.319, 6.613], [1.603, 6.963, 19.045], [7.721, 10.218, 6.144], [0.664, 5.128, 5.964], [2.115, 6.365, 8.662], [6.062, 6.389, 8.352], [5.66, 9.025, 16.939], [2.249, 4.91, 6.205], [8.604, 1.15, 8.438], [9.87, 1.815, 5.981], [4.239, 4.473, 17.105], [1.08, 9.017, 9.73], [7.732, 9.223, 11.621], [9.361, 3.34, 5.643], [0.924, 1.578, 5.516], [7.606, 2.42, 8.253], [9.434, 7.773, 8.161], [8.337, 8.736, 5.842], [10.421, 7.845, 9.465], [4.711, 6.505, 7.491], [4.975, 1.582, 11.546], [7.852, 10.403, 7.757], [1.902, 9.919, 12.168], [9.651, 4.77, 6.387], [9.295, 4.494, 7.959], [0.666, 6.424, 9.319], [6.132, 10.405, 5.799], [3.072, 6.178, 5.557], [7.924, 4.366, 12.908], [4.128, 8.732, 6.027], [7.008, 7.414, 7.577], [8.808, 6.131, 6.052], [6.715, 4.896, 8.341], [2.352, 7.602, 7.623], [7.299, 1.576, 20.654], [8.712, 0.802, 5.401], [0.516, 9.084, 14.411], [2.51, 1.845, 7.712], [8.977, 0.617, 9.95], [9.635, 7.84, 10.863], [0.704, 1.363, 16.893], [8.672, 1.644, 24.526], [3.136, 6.961, 20.416], [8.502, 10.409, 20.479], [4.422, 5.268, 20.792], [7.269, 8.693, 20.662], [8.641, 3.395, 22.571], [9.075, 9.122, 16.35], [9.764, 5.201, 20.879], [0.987, 8.63, 24.599], [6.836, 6.963, 18.812], [7.235, 3.257, 18.796], [7.18, 10.323, 18.683], [4.796, 5.132, 23.055], [8.675, 8.636, 24.535], [8.639, 10.383, 22.579], [2.542, 2.88, 15.775], [5.916, 3.385, 22.759], [3.426, 1.636, 24.537], [8.644, 6.894, 22.57], [4.569, 1.484, 20.93], [0.671, 6.888, 22.77], [0.675, 1.54, 18.916], [1.615, 4.958, 17.231], [9.802, 8.691, 20.966], [3.427, 8.627, 24.526], [7.385, 6.885, 24.152], [5.99, 4.075, 11.015], [10.052, 5.14, 23.057], [10.092, 3.245, 18.996], [1.993, 8.671, 20.782], [7.38, 3.39, 24.152], [3.392, 6.866, 22.577], [8.357, 6.914, 20.422], [3.188, 10.369, 20.498], [10.052, 8.635, 23.068], [3.386, 10.389, 22.581], [3.387, 3.376, 22.572], [3.425, 5.123, 24.532], [10.052, 1.638, 23.064], [0.985, 1.638, 24.594], [0.982, 5.138, 24.589], [7.383, 10.387, 24.16], [5.815, 8.679, 19.201], [9.541, 7.276, 18.866], [0.664, 3.388, 22.773], [2.136, 10.383, 24.169], [6.236, 8.633, 24.583], [0.665, 10.385, 22.786], [8.574, 3.366, 20.406], [3.189, 3.242, 20.434], [6.231, 5.136, 24.581], [3.032, 0.31, 16.06], [8.672, 5.144, 24.522], [7.521, 10.319, 16.583], [3.2, 9.27, 17.287], [4.082, 7.599, 18.701], [7.307, 5.108, 20.548], [2.135, 6.88, 24.162], [0.497, 8.677, 19.269], [6.705, 9.688, 14.804], [4.795, 1.637, 23.061], [9.799, 1.608, 20.933], [6.233, 1.643, 24.584], [1.993, 1.587, 20.572], [1.985, 10.192, 18.792], [4.803, 8.631, 23.059], [5.95, 1.591, 19.176], [5.911, 10.386, 22.775], [4.757, 3.2, 19.224], [2.136, 3.384, 24.16], [5.917, 6.882, 22.761], [4.681, 4.392, 13.806], [0.53, 5.296, 18.868], [1.213, 1.087, 14.232], [8.684, 5.733, 14.831], [10.193, 6.884, 15.663], [9.872, 10.425, 18.968], [7.096, 4.011, 15.697], [5.795, 0.152, 12.876], [5.863, 5.02, 18.9], [3.38, 4.979, 12.702], [4.575, 8.633, 20.928], [3.482, 3.74, 11.212], [6.086, 1.538, 16.994], [3.6, 7.992, 15.748], [1.15, 8.688, 17.005], [1.954, 4.868, 20.176], [6.272, 1.862, 14.214], [4.511, 10.366, 18.862], [2.409, 2.836, 18.43], [5.536, 2.916, 15.685], [9.976, 0.105, 12.454], [8.602, 2.425, 14.098], [5.395, 8.122, 15.144], [7.731, 1.203, 12.198], [7.522, 6.335, 11.192]]}, "structure_after_r2SCAN": {"cell_angstrom": [10.5, 10.5, 30.0], "elements": "Si Si Si O Si O Si O O O O Si Si Si Si O O Si O Si Si O O Si O Si O O Si O O Si O Si O Si Si O Si Si Si O O O O O O O O Si O O O O Si O O O O O O O O O O O O O O O O O O Hf Hf O O O O O O O O O Hf O O O O O O O O Hf O O O Hf O Hf O O Hf O Hf Hf Hf O O O Hf O O Hf Hf O O Hf O O Hf Hf O O O Hf Hf O O Hf Hf O Hf O O O O Hf Hf O O Hf O O Te O Ce O O O Ce Ce Te O O O O O O O O O Te O Ce Te O O", "tags": "101111000111011101011101101001101000010001110000010101001001000001010111211112112111222122212111221211221122222222112222112121111211212112121221111111111111111111111111", "positions_angstrom": [[10.473, 8.399, 15.66], [4.583, 10.281, 6.326], [4.223, 7.267, 10.567], [8.691, 1.271, 15.493], [0.751, 10.212, 13.199], [8.384, 3.988, 10.27], [7.96, 3.932, 8.712], [3.571, 0.845, 5.568], [2.392, 4.998, 7.83], [4.689, 9.111, 13.343], [5.6, 7.086, 9.752], [8.305, 7.628, 11.741], [2.43, 1.911, 6.085], [2.295, 9.695, 10.502], [4.799, 3.055, 10.699], [2.802, 0.623, 9.919], [4.439, 0.126, 7.929], [2.734, 3.739, 16.824], [9.932, 1.533, 7.584], [7.443, 4.714, 11.394], [8.61, 0.073, 11.361], [4.378, 6.63, 12.062], [4.771, 2.489, 9.107], [1.824, 1.353, 15.515], [9.727, 4.017, 14.738], [3.667, 1.329, 8.731], [3.103, 6.331, 9.913], [2.744, 3.464, 5.657], [8.448, 7.494, 6.883], [8.439, 7.34, 13.297], [3.65, 8.776, 10.53], [3.612, 7.319, 6.613], [1.6, 6.927, 18.803], [7.721, 10.218, 6.144], [0.664, 5.128, 5.964], [2.115, 6.365, 8.662], [6.062, 6.389, 8.352], [5.68, 9.084, 16.599], [2.249, 4.91, 6.205], [8.604, 1.15, 8.438], [9.87, 1.815, 5.981], [4.251, 4.348, 16.733], [1.063, 9.023, 9.63], [7.694, 9.187, 11.485], [9.361, 3.34, 5.643], [0.924, 1.578, 5.516], [7.606, 2.42, 8.253], [9.434, 7.773, 8.161], [8.337, 8.736, 5.842], [10.419, 7.836, 9.457], [4.711, 6.505, 7.491], [4.802, 1.735, 11.6], [7.852, 10.403, 7.757], [1.825, 9.878, 12.04], [9.651, 4.77, 6.387], [9.295, 4.494, 7.959], [0.662, 6.412, 9.309], [6.132, 10.405, 5.799], [3.072, 6.178, 5.557], [7.96, 4.376, 12.869], [4.128, 8.732, 6.027], [7.008, 7.414, 7.577], [8.808, 6.131, 6.052], [6.715, 4.896, 8.341], [2.352, 7.602, 7.623], [7.35, 1.576, 20.373], [8.712, 0.802, 5.401], [0.5, 9.006, 14.212], [2.51, 1.845, 7.712], [9.051, 0.567, 9.884], [9.672, 7.823, 10.879], [0.715, 1.32, 16.646], [8.731, 1.655, 24.201], [3.18, 6.98, 20.106], [8.539, 10.404, 20.175], [4.457, 5.289, 20.422], [7.292, 8.705, 20.347], [8.701, 3.406, 22.246], [9.06, 9.066, 16.106], [9.834, 5.22, 20.526], [1.046, 8.641, 24.274], [6.84, 6.982, 18.469], [7.321, 3.23, 18.506], [7.204, 10.336, 18.386], [4.855, 5.143, 22.73], [8.734, 8.648, 24.21], [8.698, 10.394, 22.254], [2.485, 2.858, 15.448], [5.975, 3.397, 22.434], [3.485, 1.648, 24.213], [8.704, 6.905, 22.245], [4.623, 1.495, 20.6], [0.731, 6.9, 22.445], [0.711, 1.52, 18.668], [1.684, 4.94, 16.963], [9.836, 8.698, 20.662], [3.487, 8.638, 24.201], [7.445, 6.896, 23.827], [5.98, 4.123, 10.975], [10.111, 5.152, 22.732], [10.171, 3.257, 18.689], [2.042, 8.685, 20.494], [7.44, 3.401, 23.827], [3.452, 6.877, 22.253], [8.388, 6.938, 20.106], [3.231, 10.375, 20.19], [10.111, 8.646, 22.744], [3.446, 10.4, 22.256], [3.446, 3.388, 22.247], [3.485, 5.134, 24.207], [10.112, 1.649, 22.739], [1.044, 1.649, 24.269], [1.042, 5.149, 24.265], [7.442, 10.398, 23.835], [5.851, 8.697, 18.887], [9.532, 7.343, 18.556], [0.723, 3.399, 22.448], [2.196, 10.395, 23.844], [6.296, 8.644, 24.258], [0.724, 10.396, 22.461], [8.635, 3.361, 20.093], [3.254, 3.251, 20.119], [6.29, 5.148, 24.256], [3.024, 0.275, 15.729], [8.732, 5.156, 24.197], [7.586, 10.365, 16.323], [3.209, 9.241, 17.007], [4.061, 7.676, 18.364], [7.372, 5.115, 20.193], [2.194, 6.891, 23.837], [0.53, 8.67, 18.986], [6.804, 9.766, 14.528], [4.854, 1.648, 22.736], [9.862, 1.606, 20.591], [6.292, 1.654, 24.26], [2.05, 1.588, 20.288], [2.016, 10.183, 18.491], [4.863, 8.642, 22.734], [5.991, 1.6, 18.902], [5.97, 10.398, 22.45], [4.817, 3.217, 18.892], [2.195, 3.395, 23.835], [5.977, 6.893, 22.436], [4.766, 4.528, 13.665], [0.542, 5.267, 18.555], [1.109, 1.084, 14.013], [8.558, 5.702, 14.792], [10.193, 6.807, 15.455], [9.897, 10.415, 18.658], [6.835, 4.347, 15.811], [5.8, 0.384, 12.885], [5.961, 4.995, 18.534], [3.376, 5.088, 12.68], [4.626, 8.629, 20.596], [3.452, 3.91, 11.145], [6.131, 1.615, 16.718], [3.644, 7.938, 15.469], [1.156, 8.637, 16.752], [1.953, 4.792, 19.837], [6.6, 2.103, 14.064], [4.546, 10.384, 18.542], [2.471, 2.76, 18.114], [5.516, 3.022, 15.481], [9.868, 0.1, 12.393], [8.872, 2.342, 13.832], [5.409, 8.166, 14.859], [7.68, 1.23, 11.951], [7.542, 6.326, 11.119]]}, "run_times": ["melt and quench of 2 cells with the learned potential PET-MAD, 64 runs (168 atoms): 3,313 to 7,117 s each on 4 vCPUs (AMD EPYC).", "r²SCAN relaxation, 127 runs (168 atoms): 425 to 18,325 s each on 16 vCPUs (AMD EPYC, Intel Xeon).", "HSE06 single point, 4 runs (168 atoms): 764 to 3,109 s each on 16 vCPUs (AMD EPYC, Intel Xeon)."]}